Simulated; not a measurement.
{"formula": "C10H14Br2ClN", "space_group": "P-1", "property": "refractive index and optical absorption", "method": {"name": "r²SCAN+rVV10 by independent particles, moved to HSE06's gap, without excitons, local fields, phonons or spin–orbit coupling", "program": "dft", "known_error": "In our tests on three crystals of molecules or rare-gas atoms the refractive index was 6 to 9% too high, partly because their relaxed cells are denser than the measured ones."}, "notes": ["Local fields, which are strong in a molecule or a molecular ion, would lower the index most along its bonds, and can halve the birefringence.", "The onsets rest on HSE06's gap, which is too narrow in such crystals, and leave out excitons, which lower a real edge and so take back much of that error, or reverse it. In our two tests, that gap lay 0.3 and 0.4 eV above the measured edge of absorption.", "Coordinates of k are in the reciprocal axes of the conventional cell.", "The remaining notes are on the crystal's structure and ground state.", "In a crystal of molecules, the gap in r²SCAN+rVV10 was typically 35 to 45% narrower than by G₀W₀ in our tests."], "caution": "The crystal's structure or ground state is in some doubt; see the notes after the results.", "structure": {"cell": {"a": 5.09, "b": 8.833, "c": 13.283, "alpha": 83.34, "beta": 84.27, "gamma": 86.41}, "sites": [["C", "2i", 0.0436, 0.0392, 0.3288], ["C", "2i", -0.057, 0.2959, 0.9145], ["C", "2i", 0.0346, 0.1778, 0.3686], ["C", "2i", 0.0865, 0.8601, 0.12], ["C", "2i", 0.1312, 0.2874, 0.9973], ["C", "2i", 0.2505, 0.8542, 0.2109], ["C", "2i", 0.2394, 1.0057, 0.2523], ["C", "2i", 0.2158, 0.288, 0.3324], ["C", "2i", 0.4126, 0.1178, 0.2121], ["C", "2i", 0.3971, 0.2575, 0.2508], ["H", "2i", 0.057, 0.2146, 0.065], ["H", "2i", 0.1717, 0.7693, 0.271], ["H", "2i", 0.2317, 0.3981, 0.4606], ["H", "2i", 0.0145, 0.3725, 0.8478], ["H", "2i", 0.0986, 0.0449, 0.6412], ["H", "2i", 0.1732, 0.9374, 0.0563], ["H", "2i", 0.1108, 0.0896, 0.8585], ["H", "2i", 0.0458, 0.4977, 0.3743], ["H", "2i", 0.2508, 0.6554, 0.0584], ["H", "2i", 0.3261, 0.2392, -0.0288], ["H", "2i", 0.159, 0.3992, 1.0211], ["H", "2i", 0.4558, 0.8175, 0.1896], ["H", "2i", 0.3814, 0.4892, 0.3564], ["H", "2i", 0.5596, 0.0976, 0.1496], ["N", "2i", 0.2182, 0.4259, 0.3817], ["Br", "2i", 0.2348, 0.7809, 0.5278], ["Br", "2i", 0.3749, 0.5908, 0.8117], ["Cl", "2i", 0.2837, 0.3524, 0.6159]], "relaxed_in": "r²SCAN+rVV10", "starting_structure": "a measured one from the Crystallography Open Database"}, "values": {"refractive_index_at_long_wavelengths": 1.77, "electronic_permittivity": 3.12, "refractive_index_at_589_nm": 1.8, "refractive_index_at_589_nm_by_polarisation": {"at 45° from c": 1.62, "at 15° from b": 1.85, "at 45° from a": 1.93}, "birefringence_at_long_wavelengths": 0.276, "birefringence_at_589_nm": 0.309, "abbe_number": 28, "onset_of_direct_absorption_at_1_per_μm_eV": 4.86, "onset_above_band_gap_eV": 0.17, "onset_of_direct_absorption_at_10_per_μm_eV": 4.89, "direct_absorption_at_589_nm_per_μm": 0, "efficiency_of_an_ideal_solar_cell_0.5_μm_thick_by_direct_absorption_percent": 0.0}, "ground_state": {"method": "r²SCAN+rVV10", "program": "dft", "energy_above_hull_meV_per_atom": 129, "magnetic_order": "none"}, "notes_on_the_results": {"notes": ["Every transition is moved up by 0.81 eV, which makes the least direct gap 4.86 eV, as in HSE06. The band gap in HSE06 is 4.69 eV, and without phonons nothing is absorbed between the two.", "The transition across r²SCAN+rVV10's least direct gap, at a point near k = (0.39, 0.39, 0.12), is weak: its Kane energy 2|p|²/m is 0.53 eV, as a mean over polarisations. The first transition at that point whose mean Kane energy is 1 eV or more lies 0.42 eV higher. But absorption is strong just above that gap, so the transition across the least direct gap doesn't describe the edge.", "Some polarisation reaches 1 per μm at 4.86 eV, and at 4.96 eV all of them do, a spread of 0.10 eV. The first polarisation lies at 37° from a and the last at 46° from c, 86° apart.", "Up to 12 eV, the mean ε₂, smoothed by 0.1 eV, has peaks of 3.6 at 5.4 eV, 1.4 at 7.5 eV and 4.1 at 10.5 eV.", "The remaining notes are on the crystal's structure and ground state.", "The crystal's relaxation moved far from the starting structure.", "Its volume ends 9% smaller and its cell's c ends 11% shorter than in the measured structure from which it began. The calculation leaves out thermal and zero-point expansion."]}, "run_times": {"this_property": ["HSE06 single point with band energies (56 atoms, 12 k-points, bands at 8 k-points): 25 s on 32 vCPUs (Intel Xeon).", "r²SCAN+rVV10 single point with independent-particle optics (56 atoms, 36 k-points, 18-point k-mesh for the optics, 220 bands, k·p interpolation between the k-points): 42 s on 16 vCPUs (Intel Xeon).", "r²SCAN+rVV10 single point with independent-particle optics (56 atoms, 36 k-points, 1 k-point for the optics, 86 empty bands): 35 s on 16 vCPUs (Intel Xeon).", "Together these used 34 vCPU-minutes."]}}